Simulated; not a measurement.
{"formula": "MgPdCu", "space_group": "Cm", "property": "relaxed structure and formation energy", "method": {"name": "r²SCAN", "program": "dft", "known_error": "On alloys and other crystals with few anions or none in our tests, it missed measured formation enthalpies by 0.05 eV per atom and volumes by 1.5% on average. Its competing phases and elements may have used any of our builds. Put on one zero, their energies agreed within 0.13 meV per atom in nine of ten, but about one magnetic run in fifty ended in another state."}, "notes": ["A learned potential took the relaxation's first steps, and DFT finished it. No distortion of lower symmetry was looked for, except any that an order of spins or orbitals brings, so the crystal may be unstable against one.", "The hull is built from a list of measured and predicted phases of these elements, in the same method. Most of those were relaxed by a learned potential and then loosely by DFT, which in a few left the potential's cell as it was.", "In our tests the cohesive energies of 22 transition metals missed by 0.4 eV per atom on average, and a compound carries its elements' errors in proportion.", "The states at the Fermi level are averaged over about 0.1 eV.", "A label such as Mg1 counts that element's sites, in the structure's order.", "The formation energy is relative to hcp Mg, fcc Pd (ferromagnetic in r²SCAN, unlike the real metal; the moments lower that metal by about 10 meV per Pd atom) and fcc Cu.", "Our list of phases has no other structure of this formula, so none was compared."], "values": {"formation_energy_eV_per_atom": -0.396, "energy_above_hull_meV_per_atom": 82, "cohesive_energy_eV_per_atom": 3.63, "band_gap_eV": 0.0, "states_at_fermi_level_per_eV_per_atom": 0.23, "unenhanced_sommerfeld_coefficient_mJ_per_K2_per_mol_of_atoms": 0.55, "density_g_per_cm3": 7.49, "volume_Å3_per_atom": 14.36, "magnetic_order": "none", "dimensions_of_bonding": 3, "is_polar": true, "nearest_neighbours_Å": {"Cu–Cu": 2.58, "Mg–Cu": 2.62, "Pd–Cu": 2.62}, "neighbours": {"Mg1": "4 Cu (1 at 2.62, 2 at 2.73 and 1 at 2.78 Å), 6 Pd (3 at 2.68, 2 at 2.69 and 1 at 2.87 Å) and 2 Mg at 2.96 Å [cuboctahedron]", "Mg2": "5 Cu (1 at 2.62, 2 at 2.71 and 2 at 2.73 Å), 5 Pd at 2.64 to 2.77 Å and 2 Mg at 2.96 Å [cuboctahedron]", "Pd1": "5 Cu (1 at 2.62, 2 at 2.70 and 2 at 2.72 Å), 5 Mg at 2.64 to 2.77 Å and 2 Pd at 2.92 Å [cuboctahedron]", "Pd2": "4 Cu (1 at 2.66, 1 at 2.74 and 2 at 2.77 Å), 6 Mg (4 at 2.68, 1 at 2.73 and 1 at 2.87 Å) and 2 Pd at 2.92 Å [cuboctahedron]", "Cu1": "3 Cu (1 at 2.58 and 2 at 2.76 Å), 5 Pd at 2.62 to 2.74 Å and 4 Mg (2 at 2.71 and 2 at 2.73 Å) [cuboctahedron]", "Cu2": "3 Cu (1 at 2.58 and 2 at 2.76 Å), 5 Mg (2 at 2.62, 2 at 2.73 and 1 at 2.78 Å) and 4 Pd (2 at 2.70 and 2 at 2.77 Å) [cuboctahedron]"}, "lowest_mixture_of_other_formulas": [{"formula": "MgPd", "space_group": "Pm-3m", "share_of_atoms": 0.667, "formation_energy_eV_per_atom": -0.717, "structure_is_from": "the Materials Project"}, {"formula": "Cu", "share_of_atoms": 0.333}], "energy_above_that_mixture_meV_per_atom": 82}, "structure": {"cell": {"a": 8.32, "b": 3.975, "c": 5.398, "beta": 105.09}, "sites": [["Mg", "2a", 0, 0, 0], ["Mg", "2a", 0.306, 0, 0.6361], ["Pd", "2a", 0.3335, 0, 0.1591], ["Pd", "2a", 0.6447, 0, 0.8028], ["Cu", "2a", 0.6598, 0, 0.3159], ["Cu", "2a", 0.98, 0, 0.4769]], "relaxed_in": "r²SCAN", "before_relaxation": {"source": "a calculated one from the Open Quantum Materials Database", "space_group": "Cm", "cell": {"a": 8.386, "b": 4, "c": 5.444, "beta": 104.89}, "sites": [["Mg", "2a", 0, 0, 0], ["Mg", "2a", 0.3076, 0, 0.6354], ["Pd", "2a", 0.3332, 0, 0.1566], ["Pd", "2a", 0.646, 0, 0.8033], ["Cu", "2a", 0.6601, 0, 0.3162], ["Cu", "2a", 0.9815, 0, 0.4773]]}}, "notes_on_the_results": {"notes": ["No lower state came from starting with parallel spins."]}, "run_times": {"relaxation_and_ground_state": ["The learned potential PET-MAD, first guess at the structure, which DFT may not use (6 atoms): 12 s on 4 vCPUs (AMD EPYC).", "r²SCAN single point, 5 runs (6 atoms): from 13 s (120 k-points, spin-polarised) to 35 s (972 k-points) on 4 vCPUs (AMD EPYC), summing to 2.0 min.", "r²SCAN relaxation, 2 runs (6 atoms): 11 s (480 k-points, 5 steps) and 18 s (972 k-points, 4 steps) on 16 vCPUs (AMD EPYC).", "r²SCAN single point with band energies (6 atoms, 540 k-points, bands at 614 k-points): 22 s on 16 vCPUs (AMD EPYC).", "Together these used 22 vCPU-minutes."]}}